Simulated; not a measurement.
{"formula": "PdPtGe4", "space_group": "Pnc2", "property": "orbital make-up of the electronic states", "method": {"name": "r²SCAN, with Löwdin's projections of the states", "program": "our DFT code", "known_error": "In our tests on 61 crystals, our DFT code and VASP agreed within 0.05 eV on a centre and 1 point on a share nine times in ten, but another choice of orbitals often changes a share by 10 to 60% of itself, and typically moves a centre by 0.1 eV, or by 0.3 for an early metal's d and 0.7 for a metal's p."}, "notes": ["Our DFT code projects the states on free atoms' orbitals, made orthogonal by Löwdin's method, and our own script averages over energy, so counts and shares are approximate.", "A shell's centre is the mean energy of the middle 80% of its filled states, over all its element's atoms, and its marks are the means around their 10% and 90% points. Its count includes its share of the bonds, so a formally empty shell has one too.", "Energies are from the Fermi level, and states are counted down to −12 eV, or −17 for Ge 4s and Ge 4p. A shell may have gaps between its marks, so its centre is a mean and needn't be a level. Weight in a distant band can pull a mark far out, and the centre too.", "Densities of states are of both spins, and are converged to about 5%, except beside narrow peaks and in dips. Those at the Fermi level are averaged over about 0.1 eV, so beside a steep edge they take in its tail.", "The rest of the states lies in shells that aren't named, such as most elements' outer s, or in no orbital, as between the atoms. Most metals' empty p shells aren't projected on, so their neighbours' counts and shares take in part of that weight.", "These states are calculated without spin–orbit coupling, which would split Pt 5d."], "values": {"filled_shells": {"Pd 4d": {"electrons_per_atom": 9.2, "centre_eV": -4.04, "lower_mark_eV": -6.0, "upper_mark_eV": -2.5}, "Pt 5d": {"electrons_per_atom": 8.9, "centre_eV": -4.19, "lower_mark_eV": -6.4, "upper_mark_eV": -2.3}, "Ge 4s": {"electrons_per_atom": 1.5, "centre_eV": -8.41, "lower_mark_eV": -11.6, "upper_mark_eV": -2.6}, "Ge 4p": {"electrons_per_atom": 2.5, "centre_eV": -3.68, "lower_mark_eV": -8.6, "upper_mark_eV": -0.7}}, "states_at_the_fermi_level_per_eV_per_atom": 0.25, "mean_states_per_eV_per_atom_in_ranges_from_the_fermi_level": {"−1.5 to 0 eV": 0.38, "−0.3 to 0 eV": 0.27, "0 to 0.3 eV": 0.26, "0 to 1.5 eV": 0.28}, "shares_at_the_fermi_level_percent": {"Ge 4p": 67, "Ge 4s": 10, "Pt 5d": 9, "Pd 4d": 8, "the rest": 6}, "states_at_the_fermi_level_per_eV_per_atom_of_its_element": {"Pd 4d": 0.12, "Pt 5d": 0.14, "Ge 4s": 0.039, "Ge 4p": 0.25}}, "structure": {"cell": {"a": 5.419, "b": 5.808, "c": 6.865}, "sites": [["Pd", "2a", 0, 0, 0], ["Pt", "2b", 0.5, 0, 0.2071], ["Ge", "4c", 0.1963, 0.1763, 0.702], ["Ge", "4c", 0.3045, 0.6776, 1.0044]], "relaxed_in": "r²SCAN", "starting_structure": "a calculated one from the Alexandria database"}, "ground_state": {"method": "r²SCAN", "program": "our DFT code", "energy_above_hull_meV_per_atom": 84, "magnetic_order": "none"}, "notes_on_the_results": {"notes": ["Within 1.5 eV of the Fermi level the density of states, per eV and atom and averaged over about 0.1 eV, is highest (0.47) at −0.85 eV. Within 1.5 eV of the Fermi level it is lowest (0.23) at +0.35 eV."]}, "run_times": {"this_property": ["Our DFT code, r²SCAN single point with density of states (12 atoms, 210 k-points, 1,440-point k-mesh for the density of states): 2.9 min on 16 vCPUs (Intel Xeon)."]}}